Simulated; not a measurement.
{"formula": "Ag2CdGeTe2Se2", "space_group": "Fmm2", "property": "relaxed structure and formation energy", "method": {"name": "r²SCAN+rVV10", "program": "dft", "known_error": "On compounds with a large volume per atom in our tests, it missed measured formation enthalpies by 0.06 eV per atom and volumes by 1.7% on average. Its competing phases and elements may have used any of our builds. Put on one zero, their energies agreed within 0.13 meV per atom in nine of ten, but about one magnetic run in fifty ended in another state."}, "notes": ["A learned potential took the relaxation's first steps, and DFT finished it. No distortion of lower symmetry was looked for, except any that an order of spins or orbitals brings, so the crystal may be unstable against one.", "The values with spin–orbit coupling rest on a further run, with no atom moved. All the others leave it out.", "The hull is built from a list of measured and predicted phases of these elements, in the same method. Most of those were relaxed by a learned potential and then loosely by DFT, which in a few left the potential's cell as it was.", "In our tests the cohesive energies of 22 transition metals missed by 0.4 eV per atom on average, and a compound carries its elements' errors in proportion.", "The formation energy is relative to fcc Ag, hcp Cd, diamond Ge, trigonal Te and trigonal Se.", "Our list of phases has no other structure of this formula, so none was compared.", "r²SCAN+rVV10 puts Cu's and Ag's filled d levels too high, so such a compound's gap is typically 0.6 to 1.1 eV too narrow, and can close."], "caution": "Some of these results are doubtful; see the notes after them.", "values": {"formation_energy_eV_per_atom": -0.237, "energy_above_hull_meV_per_atom": 44, "cohesive_energy_eV_per_atom": 3.0, "band_gap_eV": 0.0, "states_at_fermi_level_per_eV_per_atom": 0.004, "unenhanced_sommerfeld_coefficient_mJ_per_K2_per_mol_of_atoms": 0.01, "density_g_per_cm3": 5.88, "volume_Å3_per_atom": 28.73, "magnetic_order": "none", "formation_energy_with_spin_orbit_eV_per_atom": -0.234, "band_gap_with_spin_orbit_eV": 0.0, "states_at_fermi_level_with_spin_orbit_per_eV_per_atom": 0.0, "dimensions_of_bonding": 3, "is_polar": true, "nearest_neighbours_Å": {"Ge–Se": 2.41, "Ge–Te": 2.59, "Ag–Se": 2.61, "Cd–Se": 2.72}, "neighbours": {"Ag": "2 Se at 2.61 Å and 2 Te at 2.75 Å [AgSe₂Te₂ tetrahedron, angles 101 to 115°]", "Cd": "2 Se at 2.72 Å and 2 Te at 2.83 Å [CdSe₂Te₂ tetrahedron, angles 107 to 118°]", "Ge": "2 Se at 2.41 Å and 2 Te at 2.59 Å [GeSe₂Te₂ tetrahedron]", "Te": "1 Ge at 2.59 Å, 2 Ag at 2.75 Å and 1 Cd at 2.83 Å", "Se": "1 Ge at 2.41 Å, 2 Ag at 2.61 Å and 1 Cd at 2.72 Å"}, "lowest_mixture_of_other_formulas": [{"formula": "Ag8GeTe6", "space_group": "Pna2_1", "share_of_atoms": 0.469, "formation_energy_eV_per_atom": -0.076, "structure_is_by_analogy": true}, {"formula": "Cd2GeSe4", "space_group": "I-4", "share_of_atoms": 0.438, "formation_energy_eV_per_atom": -0.551, "structure_is_by_analogy": true}, {"formula": "GeTe", "space_group": "R-3m", "share_of_atoms": 0.062, "formation_energy_eV_per_atom": -0.069, "structure_is_from": "Alexandria"}, {"formula": "Te", "share_of_atoms": 0.031}], "energy_above_that_mixture_meV_per_atom": 44}, "structure": {"cell": {"a": 8.509, "b": 8.783, "c": 12.304}, "sites": [["Ag", "8b", 0.25, 0.25, 0], ["Cd", "4a", 0, 0, 0.228], ["Ge", "4a", 0, 0, 0.7314], ["Te", "8c", 0, 0.2349, 0.8582], ["Se", "8d", 0.2265, 0, 0.6141]], "relaxed_in": "r²SCAN+rVV10", "before_relaxation": {"source": "a calculated one from the Open Quantum Materials Database", "space_group": "Fmm2", "cell": {"a": 8.691, "b": 8.911, "c": 12.495}, "sites": [["Ag", "8b", 0.25, 0.25, 0], ["Cd", "4a", 0, 0, 0.2329], ["Ge", "4a", 0, 0, 0.7315], ["Te", "8c", 0, 0.2336, 0.8608], ["Se", "8d", 0.2273, 0, 0.6154]]}}, "notes_on_the_results": {"notes": ["The states at the Fermi level are averaged over about 0.1 eV. The mesh of k-points doesn't resolve so few, so they and the Sommerfeld coefficient are only rough.", "Through its 2 Te and 2 Se, Ag shares corners with 4 Ag (Ag–Te/Se–Ag 101 to 114°), 4 Cd and 4 Ge. Through its 2 Te and 2 Se, Cd shares corners with 8 Ag and 4 Ge. Through its 2 Te and 2 Se, Ge shares corners with 8 Ag and 4 Cd.", "No lower state came from starting with parallel spins.", "Any gap is under 0.05 eV, as the valence and conduction bands touch or nearly do. They are at most 0.01 eV apart.", "With spin–orbit coupling any gap is at most 0.03 eV."]}, "run_times": {"relaxation_and_ground_state": ["The learned potential PET-MAD, first guess at the structure, which DFT may not use (8 atoms): 13 s on 4 vCPUs (AMD EPYC).", "r²SCAN+rVV10 single point, 4 runs (8 atoms): from 15 s (128 k-points, light settings) to 73 s (128 k-points, spin-polarised, light settings) on 4 vCPUs, summing to 2.1 min.", "r²SCAN+rVV10 single point (8 atoms, 400 k-points): 14 s on 16 vCPUs (AMD EPYC).", "r²SCAN+rVV10 relaxation (8 atoms, 189 k-points, 6 steps): 16 s on 16 vCPUs (AMD EPYC).", "r²SCAN+rVV10 single point with band energies, 2 runs (8 atoms, 200 k-points): 22 s (bands at 193 k-points) and 28 s (bands at 550 k-points) on 16 vCPUs (AMD EPYC).", "r²SCAN+rVV10 single point with band energies, 2 runs (8 atoms, 200 k-points): 19 s (bands at 12 k-points) and 22 s (bands at 15 k-points) on 4 vCPUs (AMD EPYC).", "r²SCAN+rVV10 single point with density of states (8 atoms, 75 k-points, 600-point k-mesh for the density of states): 15 s on 16 vCPUs (AMD EPYC).", "r²SCAN+rVV10+SOC single point with density of states (8 atoms, 75 k-points, 600-point k-mesh for the density of states): 78 s on 16 vCPUs (AMD EPYC).", "r²SCAN+rVV10+SOC single point with band energies (8 atoms, 75 k-points, bands at 9 k-points): 17 s on 16 vCPUs (AMD EPYC).", "Together these used 63 vCPU-minutes."]}}